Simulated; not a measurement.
{"formula": "LuNpO4", "space_group": "P4/mmm", "property": "magnetic ground state among collinear orders", "method": {"name": "r²SCAN", "program": "dft", "known_error": "On compounds of Ce, Yb and the actinides in our tests, it told rightly whether a magnet has a net moment or is an antiferromagnet in 29 of 41, and gave moments to 30 of 43 that have no magnetic order."}, "notes": ["The moments are spins alone, and a site's is that within a sphere whose radius is about 0.4 of its atom's shortest bond.", "The values with spin–orbit coupling rest on a further run, with no atom moved and the spins started along c. All the others leave it out. A small change in an actinide's spin doesn't show that the coupling matters little.", "A partly filled 5f shell has several states in r²SCAN, and a calculation can end in one that is up to 0.1 eV per atom above the lowest, with another gap and another ranking of the magnetic orders.", "The moments on neptunium are the spins alone, without the orbital moment, which opposes the spin and is usually as large or larger. The real moments on neptunium, and their order, may be quite different, or they may vanish.", "r²SCAN puts the filled 5f levels of neptunium too high and the empty ones too low, so the real gap may be much wider than r²SCAN's, as it was by 1.5 to 2 eV in our tests of three dioxides.", "The ground state's two gaps alone don't show whether spin–orbit coupling has inverted the bands.", "With spin–orbit coupling a gap in r²SCAN is usually too narrow, unless the bands are inverted, so it needn't be nearer the real one than the gap without."], "caution": "Some of these results are doubtful; see the notes after them.", "structure": {"cell": {"a": 3.732, "c": 5.265}, "sites": [["Lu", "1a", 0, 0, 0], ["Np", "1d", 0.5, 0.5, 0.5], ["O", "4i", 0, 0.5, 0.258]], "relaxed_in": "r²SCAN", "starting_structure": "a calculated one, made by putting other elements into a structure from the Materials Project or the Crystallography Open Database and relaxing it with the learned potential PET-OMat"}, "values": {"magnetic_order": "ferromagnetic", "kind_of_order_is_decided_in_this_method": false, "net_moment_μB_per_formula_unit": 2.0, "magnetisation_T": 0.32, "site_moments_μB": {"Np": 1.91, "O": -0.04}, "with_spin_orbit": {"sizes_of_spin_moments_μB": {"Np": 1.79}, "net_spin_moment_μB_per_formula_unit": 1.89}, "without_it_on_the_same_k_points": {"sizes_of_spin_moments_μB": {"Np": 1.91}, "net_spin_moment_μB_per_formula_unit": 2.0}, "list_of_orders": [{"order": "parallel spins", "energy_meV_per_magnetic_atom": 0}, {"order": "spins opposed in none of the Np–Np pairs at 3.73 Å and 1/3 at 5.27 Å", "energy_meV_per_magnetic_atom": 0.5}, {"order": "spins opposed in 1/4 of the Np–Np pairs at 3.73 Å and 1/3 at 5.27 Å", "energy_meV_per_magnetic_atom": 19.5}, {"order": "spins opposed in half of the Np–Np pairs at 3.73 Å and all at 5.27 Å", "energy_meV_per_magnetic_atom": 35}, {"order": "spins opposed in all of the Np–Np pairs at 3.73 Å and none at 5.27 Å", "energy_meV_per_magnetic_atom": 72}]}, "ground_state": {"method": "r²SCAN", "program": "dft", "energy_above_hull_meV_per_atom": 47}, "notes_on_the_results": {"notes": ["By their coarse meshes of k-points, the list's energies can be several meV off.", "The crystal lies 47 meV per atom above another structure of this formula, one built by analogy with a form of TlNpO₄, in space group I4/mcm.", "The magnetic order is undecided, since the lowest states are too close to rank with confidence. One of them has opposed spins and no net moment, and the values are for another.", "This is the lowest state found from eight collinear starts. The list's distances and energies, per Np, are from rougher runs with fewer k-points, on the structure relaxed from parallel spins. With the full k-points, and relaxed only where that promised a gain, the best other state lies 0.5 meV per Np higher. The gap depends on the order: in r²SCAN and on the same k-points, another state, with opposed spins and no net moment, has a gap that is 0.06 eV wider. The list leaves out further states, from +35 up."]}}